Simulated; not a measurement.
{"formula": "C4H18Cl4CoN8O4", "space_group": "P2_1/c", "property": "band gap", "method": {"name": "HSE06, without phonons or spin–orbit coupling", "program": "dft", "known_error": "In our tests on 44 magnetic insulators of 3d metals, HSE06 missed the measured gap, mostly an edge of absorption, by 0.7 eV on average, and was usually too wide."}, "notes": ["Whether the gap is direct is judged in the zone of the magnetic cell, which is twice as large as the crystal's primitive cell and folds its bands.", "Excitations within a partly filled d shell can absorb light far below this gap.", "The remaining notes are on the crystal's structure and ground state.", "r²SCAN+rVV10 can choose the wrong magnetic order, or give one to a crystal that really has none."], "values": {"band_gap_eV": 4.75, "gap_type": "direct", "least_direct_gap_eV": 4.75}, "structure": {"cell": {"a": 6.23, "b": 11.231, "c": 11.663, "beta": 108.93}, "sites": [["Co", "2a", 0, 0, 0], ["C", "4e", 0.2227, 0.1262, 0.6507], ["C", "4e", 0.2453, 0.5897, 0.1258], ["O", "4e", 0.2072, 0.132, 0.9687], ["O", "4e", 0.2548, 0.1515, 0.5536], ["N", "4e", 0.2008, 0.2057, 0.7304], ["N", "4e", 0.2037, 0.0087, 0.683], ["N", "4e", 0.2327, 0.6938, 0.1764], ["N", "4e", 0.2924, 0.5817, 0.0236], ["H", "4e", 0.1447, 0.5062, 0.2537], ["H", "4e", 0.1835, 0.1801, 0.8108], ["H", "4e", 0.2081, 0.2058, 0.2131], ["H", "4e", 0.2272, 0.6961, 0.2626], ["H", "4e", 0.2123, 0.2132, 1.0045], ["H", "4e", 0.2615, 0.7298, 0.6375], ["H", "4e", 0.2891, 0.5006, 0.9852], ["H", "4e", 0.3198, 0.6574, 0.9831], ["H", "4e", 0.3664, 0.1071, 0.9963], ["Cl", "4e", 0.2214, 0.5037, 0.7139], ["Cl", "4e", 0.2723, 0.6374, 0.4545]], "relaxed_in": "r²SCAN+rVV10", "starting_structure": "a measured one from the Crystallography Open Database"}, "ground_state": {"method": "r²SCAN+rVV10", "program": "dft", "energy_above_hull_meV_per_atom": 44, "band_gap_eV": 1.82, "magnetic_order": "antiferromagnetic"}, "run_times": {"this_property": ["HSE06 single point with band energies (156 atoms, 4 k-points, bands at 1 k-point, spin-polarised): 3.8 min on 32 vCPUs (Intel Xeon)."]}}